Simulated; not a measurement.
{"formula": "Ni3B7O13Cl", "space_group": "F-43c", "property": "refractive index and optical absorption", "method": {"name": "r²SCAN+U by independent particles, moved to HSE06's gap, without excitons, local fields, phonons or spin–orbit coupling", "program": "dft", "known_error": "We have no test on magnets, and in our tests on 54 other crystals with direct gaps over 1.2 eV, it missed the refractive index measured below the gap by 3% on average."}, "notes": ["In a magnet one shift for all transitions is crude, and those within an ion's own shell, which colour many such crystals, are missing.", "The onsets share the error of HSE06's gap. In our tests on 44 magnetic insulators of 3d metals, HSE06 missed the measured gap, mostly an edge of absorption, by 0.7 eV on average, and was usually too wide.", "The remaining notes are on the crystal's structure and ground state.", "In our tests on oxides of divalent Mn or Ni, the gap in r²SCAN with a U was mostly too narrow, by up to 1.8 eV.", "r²SCAN+U can choose the wrong magnetic order, or give one to a crystal that really has none."], "caution": "The crystal's structure or ground state is in some doubt; see the notes after the results.", "values": {"refractive_index_at_long_wavelengths": 1.76, "electronic_permittivity": 3.11, "refractive_index_at_589_nm": 1.79, "abbe_number": 49, "onset_of_direct_absorption_at_1_per_μm_eV": 4.67, "onset_above_band_gap_eV": 0.03, "onset_of_direct_absorption_at_10_per_μm_eV": 4.85, "direct_absorption_at_589_nm_per_μm": 0, "efficiency_of_an_ideal_solar_cell_0.5_μm_thick_by_direct_absorption_percent": 0.0}, "structure": {"cell": {"a": 11.988}, "sites": [["Ni", "24c", 0, 0.25, 0.25], ["B", "24d", 0.25, 0, 0], ["B", "32e", 0.0805, 0.0805, 0.0805], ["O", "8a", 0, 0, 0], ["O", "96h", 0.0182, 0.0984, 0.1803], ["Cl", "8b", 0.25, 0.25, 0.25]], "relaxed_in": "r²SCAN+U (U = 2.4 eV on Ni)", "starting_structure": "a calculated one from the Materials Cloud three-dimensional crystals database, as copied in the data set Massive Atomic Diversity"}, "ground_state": {"method": "r²SCAN+U", "program": "dft", "energy_above_hull_meV_per_atom": 13, "magnetic_order": "antiferromagnetic"}, "notes_on_the_results": {"notes": ["Every transition is moved up by 1.22 eV, which makes the least direct gap 4.64 eV, as in HSE06. That is also its band gap.", "The transition across r²SCAN+U's least direct gap, at Γ, is weak: its Kane energy 2|p|²/m is 0.02 eV, as a mean over polarisations. That is summed over the 3 transitions within about 0.03 eV of the lowest. No transition at that point up to 3.0 eV higher has a mean Kane energy of 1 eV.", "The polarisations' onsets lie close together: their spread, from where one reaches 1 per μm to where all do, is 0.01 eV.", "Up to 12 eV, the mean ε₂, smoothed by 0.1 eV, has peaks of 1.2 at 5.1 eV, 0.94 at 5.9 eV, 1.7 at 9.3 eV and 2.0 at 9.9 eV.", "The remaining notes are on the crystal's structure and ground state.", "The crystal lies 13 meV per atom above another structure of this formula, in space group Pca2_1."]}, "run_times": {"this_property": ["HSE06 single point with band energies (48 atoms, 16 k-points, bands at 2 k-points, spin-polarised): 94 s on 16 vCPUs (AMD EPYC).", "r²SCAN+U single point with independent-particle optics (48 atoms, 5×5×5 k-mesh, 300 bands, k·p interpolation between the k-points, spin-polarised): 3.6 min on 16 vCPUs (AMD EPYC).", "r²SCAN+U single point with independent-particle optics (48 atoms, 5×5×5 k-mesh, 1 k-point for the optics, 96 empty bands, spin-polarised): 3.0 min on 16 vCPUs (AMD EPYC).", "Together these used 2.2 vCPU-hours."]}}